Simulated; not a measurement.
{"formula": "YSn3", "space_group": "Pm-3m", "property": "surface energy and work function", "of": {"face": "(1 1 0)", "terminations": ["YSn, with 2 Sn at 1.66 Å beneath it as cut", "2 Sn, with YSn at 1.66 Å beneath it as cut"]}, "method": {"name": "r²SCAN on a slab", "program": "dft", "known_error": "In our r²SCAN tests, work functions were 0.2 eV too low on average and up to 0.7 (37 faces of 16 crystals), and five elements' mean surface energies within 21% of measurement; compounds' are untested."}, "notes": ["The surface stress is rough: in our test on one face of a metal, it went from 0.8 to 1.9 N/m with the mesh and the thickness.", "The cut breaks 19.2 Sn–Sn (3.32 Å) and 19.2 Y–Sn (3.32 Å) bonds per nm², for the two new faces together.", "The slab's two sides differ, so its energy and stress are their means, and any pair of numbers is in the order of the terminations.", "The slab is bare and stoichiometric. A learned potential (PET-OMat) chose its cut and starting positions, from which r²SCAN relaxed it, with its middle held. A reconstruction may have been missed, and no other thickness was tried.", "The values leave out spin–orbit coupling.", "The remaining notes are on the crystal's structure and ground state.", "The measured crystal that matches it was made under high pressure, and may be only metastable at normal pressure.", "A real form can lie above another if it is made at high pressure or temperature. DFT can also misrank two forms, as r²SCAN puts rutile above anatase, and hcp Co above bcc.", "r²SCAN puts grey tin, the reference for Sn, about 0.1 eV per atom too far below white tin, the metal (against the real difference in Mehl et al., arXiv:2010.07168). So a metal's formation energy can be about 0.1 eV too high for each Sn atom, as our fit to measured intermetallics also finds, with a wide scatter. That changes its energy above the hull only where elemental Sn is a competing phase."], "caution": "The crystal's structure or ground state is in some doubt; see the notes after the results.", "structure": {"cell": {"a": 4.696}, "sites": [["Y", "1a", 0, 0, 0], ["Sn", "3c", 0, 0.5, 0.5]], "relaxed_in": "r²SCAN", "starting_structure": "a measured one from the Crystallography Open Database", "slab": {"atoms": 20, "thickness_A": 16.6, "surface_cell": {"a": 4.7, "b": 6.64, "gamma": 90.0}}}, "values": {"mean_surface_energy_J_per_m2": 0.57, "work_function_eV": [3.65, 4.25], "mean_tensile_surface_stress_averaged_over_directions_N_per_m": 1.4, "outer_atoms_move_out_from_slab_middle_A": [{"Y": -0.44, "Sn": 0.17}, {"Sn": -0.07}]}, "ground_state": {"method": "r²SCAN", "program": "dft", "energy_above_hull_meV_per_atom": 82, "magnetic_order": "none"}, "notes_on_the_results": {"notes": ["Another cut of this face gives 0.5 J/m².", "Another cut of this face gives 0.55 J/m².", "The remaining notes are on the crystal's structure and ground state.", "Another structure of this formula, one built by analogy with a form of YGe₃, in space group Cmcm, lies 77 meV per atom below the crystal."]}, "run_times": {"this_property": ["The learned potential PET-OMat, first guess at the structure, which DFT may not use (4 atoms): 11 s on 4 vCPUs (AMD EPYC).", "The learned potential PET-OMat, screening and relaxations of candidate slabs, 3 runs (at most 112 atoms): from 24 s (1 face) to 64 s (9 faces) on 16 vCPUs, summing to 2.0 min.", "r²SCAN relaxation in a fixed cell (24 atoms, 36 k-points, cell with vacuum, 5 steps): 73 s on 4 vCPUs (Intel Xeon Platinum 8259CL).", "r²SCAN single point, 3 runs: from 12 s (4 atoms, 1,944 k-points) to 97 s (8 atoms, 1,080 k-points) on 4 vCPUs, summing to 2.9 min.", "r²SCAN relaxation in a fixed cell, 5 runs (cell with vacuum): from 13 s (12 atoms, 64 k-points, 6 steps) to 70 s (40 atoms, 24 k-points, 6 steps) on 16 vCPUs (AMD EPYC), summing to 3.8 min.", "r²SCAN single point, 4 runs: from 12 s (4 atoms, 2,016 k-points) to 34 s (12 atoms, 144 k-points, cell with vacuum) on 4 vCPUs (AMD EPYC), summing to 1.8 min.", "r²SCAN single point, 4 runs (cell with vacuum): from 42 s (20 atoms, 108 k-points) to 77 s (40 atoms, 54 k-points) on 16 vCPUs (AMD EPYC), summing to 4.0 min.", "Together these used 3.0 vCPU-hours.", "These runs were for 6 cuts of its faces together."]}}